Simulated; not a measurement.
{"title": "CF₂ inserting into the Si–Si chain bond of (*Si)(*SiH)₂SiH, on Si(110), with one H on each top Si atom", "sort": "insertion into a chain bond", "process": "chemical etching, by neutral molecules or atoms in a vacuum, with no ions, light or solvent", "equation": "(*Si)(*SiH)₂SiH + CF₂(g) → (*Si)(*SiH)SiH–CF₂–*SiH", "notation": "A star marks an atom that is bound to the rest of the solid, a dot a dangling bond, and (g) one molecule or atom in the gas.", "surface": "Si(110), with one H on each top Si atom.", "molecules": ["CF₂, difluorocarbene"], "series": [{"series": "An insertion into one of a surface atom's bonds (the surface: Si(110), with one H on each top Si atom; the site: 1; the bond: to *SiH (a chain bond); the atom's end groups: H; the atom's bonds to the solid: 3)", "what_changes": "the etchant", "here": "CF₂"}, {"series": "An insertion into one of a surface atom's bonds (the etchant: CF₂; the surface: Si(110), with one H on each top Si atom; the site: 1; the atom's end groups: H; the atom's bonds to the solid: 3; the kind of bond: one to the solid)", "what_changes": "the bond", "here": "to *SiH (a chain bond)"}, {"series": "An insertion into one of a surface atom's bonds (the etchant: CF₂; the atom's end groups: H; the atom's bonds to the solid: 3; the kind of bond: one to the solid)", "what_changes": "the surface and its site, and where an atom has unlike bonds the one that breaks", "here": "Si(110), with one H on each top Si atom; site 1; (*Si)(*SiH)₂SiH; bond to *SiH (a chain bond)"}], "method": {"slab": "The slab was cut from the bulk crystal, with 5 atomic layers and an H-capped back. The lowest layer and its H are held. For this record DFT relaxed all but the 24 held atoms of the slab's 84 (Si₆₀H₂₄), in a periodic cell of 11.53 by 10.87 Å at 90° (1.25 nm²) that is 25 Å high. The cell's sides and the held atoms' places were set beforehand, with our DFT code, another plane-wave PAW code.", "dft": "Plane-wave PAW DFT in VASP 6.6.1, with a cutoff of 500 eV, a 2×2 mesh of k-points shifted from Γ by 0.5 and 0.5 of a step, Gaussian smearing of 0.01 eV and a dipole correction. Each gas is one molecule in a box, at the same cutoff. The PAW datasets are VASP's C_GW_new, F_GW_new, H_GW and Si, whose projectors are applied in real space on slabs. Structures were converged on r²SCAN+rVV10's own forces, to 0.03 eV/Å unless a doubt says otherwise, by our optimiser, in which a learned potential only chooses the next point. Each energy is then a single point from a fresh start, with its total moment held at a whole number. Where a closed shell on a slab had orbitals that polarise easily, or a narrow gap, a start with opposed moments was tried too, and a triplet if that won, if the gap was narrow or, in r²SCAN+rVV10, if one atom had filled and empty levels close together. A molecule with a small gap was tried at other total moments. Other methods began from r²SCAN+rVV10's moments, and on a slab kept an open shell's total. The lowest state is given, and that search can miss a lower one. The values in HSE06-D3(BJ), rev-vdW-DF2 and RPBE are such single points on r²SCAN+rVV10's structures, and not those methods' own minima or saddles. RPBE has no dispersion term, so can put a state that dispersion binds, as it does a large adsorbed molecule, far too high. Short launches in RPBE start each run, seed its spins, and print the charges of r²SCAN+rVV10's orbitals, which they then hold still. Their energies and forces, of which VASP can warn, aren't used. HSE06's exact exchange is on VASP's coarser grid (PRECFOCK = Fast), which by an estimate puts about 1% of such cases off by 0.02 to 0.05 eV, or over 10% of a small value.", "search": "Paths were searched with the potential PET-MAD (PET-MAD-S 1.6, learned from r²SCAN without spin), with D3(BJ) added. From 2 choices of reacting atoms it relaxed 96 poses with the bonds half made, tried to climb from 2 of them to saddles, and drove the bonds from 10 other starts, and found 10 paths, repeats included. 4 of the lowest paths were then tried in DFT. The record gives one that runs downhill from the gas if there is one, and otherwise the lowest, preferring those without side reactions. Each saddle has a negative curvature in DFT, and was followed down on both sides. A lower path, or another reaction altogether, may exist. Any barrier between the gas and the path's start wasn't searched for in DFT. Beside those counts, a second search from 22 new starts, with another learned potential, offered DFT two further paths. The path that is given came from it. The lowest product was also sought by a second search, from new starts.", "clusters": "A value “on a cluster” is the slab's in HSE06-D3(BJ), plus the named method's less HSE06-D3(BJ)'s on CH14F2Si6, which is cut from each structure around the reacting atoms, with H on its 10 cut bonds. A gas is its own cluster. Those runs are PySCF's, all-electron and scalar-relativistic (X2C), with density fitting and no counterpoise correction. The functionals are in x2c-TZVPPall with added diffuse functions, and the VV10 and rVV10 terms are evaluated on densities that were converged without them. CCSD(T) is on restricted Hartree–Fock orbitals in x2c-TZVPPall, with a frozen core, and without the empty natural orbitals that MP2 and HSE06 hardly fill. MP2 adds those orbitals and the step to x2c-QZVPPall with diffuse functions, without extrapolating. Whatever the cluster leaves out, such as most of a molecule's binding by dispersion, stays the hybrid's. As a test of the cut, the change from r²SCAN+rVV10 to HSE06-D3(BJ) in the barrier differs by 0.03 eV between cluster and slab, or 10% of that value. In six steps of deposition, ωB97M-V's values on a cluster lay a mean 0.07 eV (6%) from its values on the whole slab in our DFT code, mostly binding more, and 0.19 eV (25%) for one adsorption.", "zero_point_terms": "They are harmonic, from the vibrations of 13 atoms at and around the reacting bonds, with all the others held. DFT's are from central differences of 0.03 Å, which soften the turning of an X–H, so that a free H₂'s or HF's reads up to about 200i cm⁻¹. "}, "known_errors": ["Where 17 saddles from the same search were set against experiments, mostly for small molecules on silicon and metals, r²SCAN+rVV10's energy from the gas was off by 0.38 eV on average (70% of their mean size), and too low in 16. Against seven measured activation energies of eliminations from silanes, halodisilanes and germanes in the gas, r²SCAN+rVV10 with zero-point terms was off by 0.18 eV on average (8%), and missed our mark on the changes between like reactions (0.28 eV off, or about 100% of their mean size). On those molecules ωB97M-V (7%) and CCSD(T) (5%) met our marks. These checks, and any counts of repeated searches, are from calculations in our DFT code, another code. The quickest 26 of 28 steps that were searched afresh in both codes had the same sort of outcome, though in one a search found only a part of the path. Their r²SCAN+rVV10 barriers and other energies differed by a mean 0.018 eV (under 2%), and by at most 0.05 eV but for two reaction energies (0.13 and 0.28 eV), whose searches probably found different products. The other 2 weren't compared.", "In a random 44 steps with a whole barrier, a harder search from another seed moved that by a mean 0.04 eV (3%), and lowered no highest saddle by over 0.05 eV, but in two it found only a barrier 0.3 or 0.5 eV (5 or 48%) higher. Of eight with a partial or stray path, it lowered one by 1.05 eV (75% of those barriers' mean). Of 11 with no barrier, it gave a saddle in one. ", "Energies are electronic ones, extrapolated to no smearing, with no zero-point, thermal or entropy terms and no spin–orbit coupling. They hold for this slab and coverage, and the slab's size wasn't varied for this case."], "reacting_bonds": {"mechanism_searched": "The bond parts, and CF₂ bridges its two atoms.", "site_and_mechanism": "directly", "bonds_to_form": ["Si49–C85", "Si58–C85"], "bonds_to_break": ["Si49–Si58"]}, "outcome": "One saddle was found on the path.", "values": [{"quantity": "barrier", "definition": "The energy of the saddle less that of the path's start.", "eV": {"r²SCAN+rVV10": 0.33, "CCSD(T) on a cluster": 0.82, "HSE06-D3(BJ)": 0.51, "rev-vdW-DF2": 0.3, "RPBE": 0.58, "ωB97M-V on a cluster": 0.81}, "agreement": "The slab's 3 methods with dispersion span 0.21 eV, or 64% of r²SCAN+rVV10's value.", "zero_point_term_to_add_eV": {"r²SCAN+rVV10": 0.04}}, {"quantity": "saddle's energy from the gas", "definition": "The energy of the saddle less that of the reactants apart. It's negative where the saddle lies below the gas's level.", "eV": {"r²SCAN+rVV10": 0.18, "CCSD(T) on a cluster": 0.7, "HSE06-D3(BJ)": 0.38, "rev-vdW-DF2": 0.15, "RPBE": 0.66, "ωB97M-V on a cluster": 0.67}, "agreement": "The slab's 3 methods with dispersion agree on the sign, and span 0.23 eV, or 128% of r²SCAN+rVV10's value. RPBE, without dispersion, has the same sign as r²SCAN+rVV10.", "zero_point_term_to_add_eV": {"r²SCAN+rVV10": 0.07}}, {"quantity": "reverse barrier", "definition": "The energy of the saddle less that of the path's end.", "eV": {"r²SCAN+rVV10": 1.75, "CCSD(T) on a cluster": 2.06, "HSE06-D3(BJ)": 1.88, "rev-vdW-DF2": 1.63, "RPBE": 1.45, "ωB97M-V on a cluster": 2.14}, "agreement": "The slab's 3 methods with dispersion span 0.25 eV, or 14% of r²SCAN+rVV10's value.", "zero_point_term_to_add_eV": {"r²SCAN+rVV10": -0.05}}, {"quantity": "largest rise", "definition": "Each method's own largest rise from one state to a later one, between the reactants and the products, among the states that it calculated. In r²SCAN+rVV10 it's from the path's start to the saddle.", "eV": {"r²SCAN+rVV10": 0.33, "CCSD(T) on a cluster": 0.82, "HSE06-D3(BJ)": 0.51, "rev-vdW-DF2": 0.3, "RPBE": 0.66, "ωB97M-V on a cluster": 0.81}, "agreement": "The slab's 3 methods with dispersion span 0.21 eV, or 64% of r²SCAN+rVV10's value.", "zero_point_term_to_add_eV": {"r²SCAN+rVV10": 0.04}}, {"quantity": "adsorption energy", "definition": "The energy of the path's start less that of the reactants apart. It's negative where the gas binds, before it reacts. Only places near the reacting sites were searched.", "eV": {"r²SCAN+rVV10": -0.16, "CCSD(T) on a cluster": -0.12, "HSE06-D3(BJ)": -0.13, "rev-vdW-DF2": -0.15, "RPBE": 0.09, "ωB97M-V on a cluster": -0.13}, "agreement": "The slab's 3 methods with dispersion agree on the sign, and span 0.03 eV, or 19% of r²SCAN+rVV10's value. RPBE, without dispersion, has the opposite sign to r²SCAN+rVV10.", "zero_point_term_to_add_eV": {"r²SCAN+rVV10": 0.02}}, {"quantity": "reaction energy", "definition": "The energy of the path's end less that of the reactants apart. It's negative where the step releases energy. The product is the minimum in which this path ends, and may not be the lowest.", "eV": {"r²SCAN+rVV10": -1.57, "CCSD(T) on a cluster": -1.36, "HSE06-D3(BJ)": -1.5, "rev-vdW-DF2": -1.47, "RPBE": -0.79, "ωB97M-V on a cluster": -1.46}, "agreement": "The slab's 3 methods with dispersion agree on the sign, and span 0.10 eV, or 6% of r²SCAN+rVV10's value. RPBE, without dispersion, has the same sign as r²SCAN+rVV10.", "zero_point_term_to_add_eV": {"r²SCAN+rVV10": 0.11}}], "rate_constants": {"about": "log₁₀ of rates in s⁻¹ over one saddle at one site, by harmonic transition-state theory. Each takes its method's energies, and r²SCAN+rVV10's quantum vibrations of the atoms that the zero-point terms cover, with those under 50 cm⁻¹ raised to that. The spread is that of the methods with dispersion. It isn't the whole error, since tunnelling, other paths, anharmonic motion and the other atoms' entropy are left out. None is given where a barrier is too low for the theory, or from a molecule that the method binds by under 3kT. They haven't been checked against measurements, and aren't rates of growth or etching.", "tables": [{"of": "From the gas over the saddle. It's for a free site and an ideal gas at 1 Torr, and holds while adsorbed molecules mostly desorb again. None is given where they would mostly fill the site.", "rates": [{"celsius": 25, "log10_per_second": {"r²SCAN+rVV10": -3.2, "CCSD(T) on a cluster": -12.1, "HSE06-D3(BJ)": -6.6, "rev-vdW-DF2": -2.9, "RPBE": -11.5, "ωB97M-V on a cluster": -11.7}, "spread_in_decades": 9.2}, {"celsius": 250, "log10_per_second": {"r²SCAN+rVV10": -1.3, "CCSD(T) on a cluster": -6.4, "HSE06-D3(BJ)": -3.3, "rev-vdW-DF2": -1.1, "RPBE": -6.0, "ωB97M-V on a cluster": -6.2}, "spread_in_decades": 5.3}, {"celsius": 600, "log10_per_second": {"r²SCAN+rVV10": -0.2, "CCSD(T) on a cluster": -3.2, "HSE06-D3(BJ)": -1.3, "rev-vdW-DF2": -0.1, "RPBE": -3.0, "ωB97M-V on a cluster": -3.1}, "spread_in_decades": 3.1}]}, {"of": "From the path's start over the saddle. The molecule can desorb instead, so this doesn't rank gases by how readily they react.", "rates": [{"celsius": 25, "log10_per_second": {"r²SCAN+rVV10": 5.0, "CCSD(T) on a cluster": -3.3, "HSE06-D3(BJ)": 1.9, "rev-vdW-DF2": 5.4, "RPBE": null, "ωB97M-V on a cluster": -3.1}, "spread_in_decades": 8.7}]}, {"of": "Backwards from the path's end over the saddle.", "rates": [{"celsius": 25, "log10_per_second": {"r²SCAN+rVV10": -15.7, "CCSD(T) on a cluster": -21.0, "HSE06-D3(BJ)": -18.0, "rev-vdW-DF2": -13.7, "RPBE": -10.7, "ωB97M-V on a cluster": -22.3}, "spread_in_decades": 8.6}, {"celsius": 250, "log10_per_second": {"r²SCAN+rVV10": -3.1, "CCSD(T) on a cluster": -6.1, "HSE06-D3(BJ)": -4.4, "rev-vdW-DF2": -2.0, "RPBE": -0.3, "ωB97M-V on a cluster": -6.9}, "spread_in_decades": 4.9}, {"celsius": 600, "log10_per_second": {"r²SCAN+rVV10": 3.6, "CCSD(T) on a cluster": 1.8, "HSE06-D3(BJ)": 2.8, "rev-vdW-DF2": 4.3, "RPBE": 5.3, "ωB97M-V on a cluster": 1.3}, "spread_in_decades": 3.0}]}]}, "notes": ["A separate search over sites and conformers found no product of this equation alone that lies more than 0.05 eV below this path's."], "states": {"about": "All of these are r²SCAN+rVV10's, unless a key names another method. An atom's number is its place in the cell, and a bonded neighbour is any atom within about 1.3 times the sum of the covalent radii, which at a saddle can be a mere contact. Energies count from the surface before the step, with any arriving gas far away. An imaginary wavenumber is from DFT's curvature along a direction that the optimiser's model gave, so its size is roughly a lower limit. Stiff vibrations are the harmonic ones above 1300 cm⁻¹, of the atoms around the reacting bonds alone. A slab's gap and edges are those of the whole thin slab at its k-points, surface states and underside included, so they aren't the material's own. Those points omit Γ, so they can overstate even the slab's gap, and serve only to compare states. Where a molecule has no bound empty level, its LUMO is a state of its box. The dipole is the whole cell's, and is positive where its positive end is on top. Bader's charges are left out where their basins were doubtful, and on a slab with covalent bonds between like atoms, where their signs can mislead. Hirshfeld's are on another scale, and are usually several times smaller. ", "in_order": [{"state": "the surface before the step", "is": "a minimum", "lengths_Å": {"Si49–Si58": 2.34}, "stiff_vibrations_per_cm": [2144, 2145, 2147, 2151], "bonded_neighbours_Å": {"Si49": "H73 1.49, Si56 2.34, Si58 2.34, Si46 2.35", "Si58": "H82 1.49, Si51 2.34, Si49 2.34, Si40 2.35"}, "hirshfeld_charges_e": {"Si49": 0.07, "Si58": 0.07}, "gap_eV": {"r²SCAN+rVV10": 2.07, "HSE06-D3(BJ)": 2.51}, "band_edges_from_the_vacuum_eV": {"r²SCAN+rVV10": {"highest_filled": -5.31, "lowest_empty": -3.23}, "HSE06-D3(BJ)": {"highest_filled": -5.54, "lowest_empty": -3.03}}, "dipole_e_Å": 0.0}, {"state": "the arriving gas", "is": "a molecule of CF₂", "bonded_neighbours_Å": {"C85": "F87 1.31, F86 1.31"}, "hirshfeld_charges_e": {"C85": 0.11}, "homo_lumo_gap_eV": {"r²SCAN+rVV10": 4.25, "HSE06-D3(BJ)": 5.7}}, {"state": "the path's start", "is": "a minimum", "energy_eV": -0.16, "lengths_Å": {"Si49–C85": 3.51, "Si58–C85": 3.47, "Si49–Si58": 2.35}, "stiff_vibrations_per_cm": [2129, 2145, 2156, 2163], "bonded_neighbours_Å": {"Si49": "H73 1.49, Si56 2.34, Si58 2.35, Si46 2.36", "Si58": "H82 1.50, Si51 2.34, Si49 2.35, Si40 2.35", "C85": "F86 1.31, F87 1.31"}, "hirshfeld_charges_e": {"Si49": 0.06, "Si58": 0.06, "C85": 0.15}, "gap_eV": {"r²SCAN+rVV10": 1.86, "HSE06-D3(BJ)": 2.49}, "dipole_e_Å": 0.07}, {"state": "the saddle", "is": "a saddle", "energy_eV": 0.18, "lengths_Å": {"Si49–C85": 1.91, "Si58–C85": 2.52, "Si49–Si58": 2.62}, "angles_deg": {"Si58–Si49–C85": 66, "Si49–Si58–C85": 44}, "stiff_vibrations_per_cm": [2082, 2129, 2152, 2157], "bonded_neighbours_Å": {"Si49": "H73 1.50, C85 1.91, Si56 2.35, Si46 2.50, Si58 2.62", "Si58": "H82 1.50, Si51 2.33, Si40 2.35, Si49 2.62", "C85": "F86 1.32, F87 1.33, Si49 1.91"}, "hirshfeld_charges_e": {"Si49": 0.1, "Si58": 0.06, "C85": 0.12}, "gap_eV": {"r²SCAN+rVV10": 1.58, "HSE06-D3(BJ)": 2.08}, "dipole_e_Å": 0.01}, {"state": "the path's end", "is": "a minimum", "energy_eV": -1.57, "lengths_Å": {"Si49–C85": 1.91, "Si58–C85": 1.92, "Si49–Si58": 3.26}, "stiff_vibrations_per_cm": [2175, 2178, 2181, 2185], "bonded_neighbours_Å": {"Si49": "H73 1.49, C85 1.91, Si56 2.31, Si46 2.36", "Si58": "H82 1.49, C85 1.92, Si51 2.32, Si40 2.37", "C85": "F86 1.39, F87 1.39, Si49 1.91, Si58 1.92"}, "hirshfeld_charges_e": {"Si49": 0.13, "Si58": 0.13, "C85": 0.01}, "gap_eV": {"r²SCAN+rVV10": 2.06, "HSE06-D3(BJ)": 2.49}, "dipole_e_Å": -0.27}]}, "structures": {"about": "Positions in Å of the reacting groups and the atoms that hold them, with the vacuum along +z. The minima and saddles are r²SCAN+rVV10's. The slab is periodic in its plane, so two bonded atoms may be printed a cell apart.", "the path's start": "Si40 7.69 6.80 12.95; Si46 5.77 2.73 12.97; Si49 5.77 4.09 14.89; Si51 9.61 4.08 14.87; Si56 3.84 5.43 14.88; Si58 7.69 5.43 14.85; H73 5.78 3.19 16.08; H82 7.73 6.34 16.04; C85 6.26 5.63 18.01; F86 6.26 6.86 18.47; F87 7.28 5.06 18.61", "the saddle": "Si40 7.65 6.78 12.93; Si46 5.82 2.85 13.04; Si49 5.62 4.06 15.22; Si51 9.62 4.01 14.84; Si56 3.75 5.46 14.89; Si58 7.80 5.47 14.88; H73 5.41 2.75 15.92; H82 8.15 6.45 15.95; C85 6.26 4.92 16.80; F86 6.06 6.16 17.20; F87 7.17 4.38 17.60", "the path's end": "Si40 7.68 6.78 13.01; Si46 5.77 2.73 13.00; Si49 5.36 3.84 15.04; Si51 9.73 4.04 14.82; Si56 3.74 5.48 14.83; Si58 8.08 5.65 15.06; H73 4.83 2.81 15.97; H82 8.59 6.69 15.99; C85 6.73 4.72 16.06; F86 6.12 5.59 16.95; F87 7.37 3.78 16.87"}, "run_times": ["search for the step's paths with the learned potential PET-MAD and D3(BJ) (87 atoms): 1,120 s on 16 vCPUs (AMD EPYC).", "starts for a second search with the learned potential PET-MAD and D3(BJ) (87 atoms): 188 s on 8 vCPUs (AMD EPYC).", "searches for saddles and their ends with a learned potential, and not DFT (87 atoms): 36 s on one shared H100.", "single points on a second search's paths with the learned potential PET-MAD and D3(BJ) (87 atoms): 43 s on 4 vCPUs (AMD EPYC).", "search for the lowest product with the learned potential PET-MAD and D3(BJ) (87 atoms): 215 s on 16 vCPUs (Intel Xeon).", "first guesses at the step's saddles with the learned potential PET-MAD and D3(BJ) (87 atoms): 173 s on 16 vCPUs (Intel Xeon).", "relaxations with a learned potential, and not DFT (87 atoms): 21 s on one shared H100.", "checks of the proposed structures with the learned potential PET-MAD and D3(BJ) (87 atoms): 24 s on 8 vCPUs (AMD EPYC).", "single points of a molecule or a capped cluster in HSE06-D3(BJ), ωB97M-V, r²SCAN+rVV10, in a triple-zeta basis, in PySCF, 5 runs (3 to 23 atoms): 28 to 254 s each on 8 vCPUs (AMD EPYC).", "CCSD(T) of a molecule or a capped cluster in a triple-zeta basis, with MP2 in a quadruple-zeta one, in PySCF, 2 runs (3 to 20 atoms): 13 to 311 s each on 8 vCPUs (AMD EPYC).", "CCSD(T) of a molecule or a capped cluster in a triple-zeta basis, with MP2 in a quadruple-zeta one, in PySCF, 3 runs (23 atoms): 814 to 1,376 s each on 16 vCPUs (AMD EPYC, Intel Xeon)."]}